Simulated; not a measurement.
{"material": "amorphous Ge₁₆Ga₅Se₇₉", "family": "infrared chalcogenide glasses", "design": {"base": "Se", "second": "Ga", "second_percent": 5, "third": "Ge", "third_percent": 16, "fourth": null, "fourth_percent": 0}, "nominal_atomic_percent": {"Ga": 5.0, "Ge": 16.0, "Se": 79.0}, "method": "One cell of this glass, which learned potentials quenched from the melt and DFT then relaxed. One cell's values scatter about the glass's. The melts were cooled under a load, which was chosen to bring six trial glasses near their measured densities. So fast a quench leaves more disorder than a real glass has, and the composition may really crystallise or unmix. VASP then calculated the cells in r²SCAN+rVV10 at one k-point, without spin. A cell counts as relaxed if no force is over 0.15 eV/Å. A learned potential proposes how the ions follow a strain or a field, and directions in which it slides are pinned. That can leave one cell's modulus a fifth too high. The moduli are Voigt's averages, an upper bound. Neighbours are counted within 0.4 Å of the sum of their covalent radii but not across four-membered rings, and their means are over the atoms. The mean bond length averages each kind of bond's median. The formation energy is from the elements' crystals and molecules, whose runs had their own cutoff and k-meshes, with no correction. The electrons' responses are plain r²SCAN's. The spectrum is of independent electrons on a finer mesh, with the empty bands raised by HSE06's shift. Tauc's line is fitted where α is 100,000 to 400,000 per cm. The index is at 1550 nm, from that spectrum alone. The index leaves out the defects' absorption, below the Tauc gap or under 0.25 eV in r²SCAN. A nearly gapless cell's index can be a fifth from the others'.", "check_against_measurements": {"summary": "Against measurements on chalcogenide films and glasses, this method's mean error, and its root-mean-square error in a change, were: density 3% low and 4% (32 cases, and 1 with no value); Young's modulus 14% low and 20% (32 cases); index 7% high and 11% (18 cases); dielectric constant κ 4% high and 24% (8 cases, and 2 with no value); Tauc gap 22% low and 29% (27 cases). Over amorphous materials of all sorts, they were 1% high and 2% for 50 bond lengths, and 1% high and 13% for 53 coordination numbers. Between like materials the Tauc gap did no better than predicting no change. There were too few cases to judge dielectric constant κ. No formation energy or thermal conductivity was compared.", "properties": {"density": {"bar": "met", "least_change_taken_as_resolved": "10%"}, "Young's modulus": {"bar": "missed, with an error in a change of 20%, against a bar of 13% and 44% for predicting no change", "least_change_taken_as_resolved": "22%"}, "refractive index": {"bar": "missed, with an error in a change of 11%, against a bar of 3.5% and 22% for predicting no change", "least_change_taken_as_resolved": "13%"}, "mean bond length": {"bar": "missed, with an error in a change of 2.7% among films, against a bar of 2% and 22% for predicting no change", "least_change_taken_as_resolved": "4%"}, "mean coordination number": {"bar": "missed, with an error in a change of 13% (15% among films), against a bar of 10% and 69% for predicting no change", "least_change_taken_as_resolved": "17%"}}, "failed": {"Tauc gap, between like materials": "an error in a change of 29%, against a bar of 9% and 24% for predicting no change"}}, "atoms_in_the_cell": {"Ga": 4, "Ge": 16, "Se": 78}, "density_g_per_cm3": 4.198, "youngs_modulus_gpa": 12.383, "mean_coordination": 2.408, "mean_bond_length_angstrom": 2.376, "formation_energy_ev_per_atom": -0.12, "refractive_index": 2.467, "tauc_gap_ev": 1.691, "bulk_modulus_gpa": 11.607, "shear_modulus_gpa": 4.683, "hse06_gap_between_levels_at_gamma_ev": 0.297, "failures": ["It gave no response to a field. Its gap in r²SCAN is under 0.25 eV, which is too narrow for a finite field."], "structure_from_the_learned_potential": {"cubic_cell_side_angstrom": 14.391, "positions_angstrom": {"Ga": [[3.666, 10.249, 12.608], [5.418, 14.091, 10.692], [5.089, 12.352, 4.096], [6.554, 12.104, 13.651]], "Ge": [[0.337, 14.292, 0.407], [5.422, 0.865, 0.793], [1.741, 11.319, 9.841], [8.24, 6.101, 12.545], [6.258, 9.621, 3.917], [11.759, 0.325, 0.911], [10.645, 3.171, 6.483], [1.948, 2.937, 9.528], [5.624, 2.42, 8.206], [10.705, 10.699, 7.587], [11.106, 0.27, 8.516], [2.646, 0.665, 3.249], [8.843, 14.147, 1.376], [7.336, 5.126, 9.794], [0.511, 0.076, 11.154], [7.827, 3.785, 5.427]], "Se": [[1.553, 13.246, 2.187], [13.451, 6.795, 4.88], [4.138, 14.299, 4.904], [5.596, 3.36, 5.978], [6.772, 6.521, 7.944], [5.04, 7.787, 8.924], [9.365, 5.163, 6.655], [0.624, 3.709, 7.676], [14.092, 12.372, 10.452], [8.779, 8.112, 13.649], [7.307, 13.061, 11.584], [12.546, 3.366, 5.082], [5.354, 5.908, 0.895], [6.061, 5.673, 11.734], [11.313, 12.147, 5.808], [0.464, 5.724, 11.42], [12.678, 9.689, 8.501], [3.051, 8.254, 11.391], [3.551, 2.149, 1.614], [7.082, 0.873, 2.517], [9.819, 9.767, 3.247], [3.533, 8.626, 5.731], [5.499, 7.6, 4.883], [7.813, 5.115, 3.481], [7.636, 2.825, 9.357], [9.04, 1.738, 5.491], [12.206, 4.007, 13.248], [5.302, 0.101, 8.271], [3.521, 7.199, 1.642], [0.609, 10.199, 6.512], [9.899, 1.116, 14.092], [0.659, 11.278, 4.411], [12.676, 13.629, 6.982], [2.316, 2.951, 6.223], [3.904, 11.859, 10.703], [1.344, 5.956, 4.469], [1.639, 6.122, 0.834], [4.627, 1.669, 11.806], [8.935, 13.848, 7.99], [12.397, 6.411, 2.934], [11.04, 10.103, 11.826], [1.158, 4.607, 2.666], [11.376, 14.134, 10.843], [1.066, 9.105, 10.507], [10.4, 8.292, 4.968], [6.336, 2.069, 13.358], [4.013, 3.997, 9.02], [4.393, 10.553, 2.78], [5.757, 9.831, 13.542], [1.68, 11.143, 13.703], [4.654, 13.133, 0.318], [0.996, 1.787, 4.571], [8.71, 4.606, 14.323], [3.238, 7.21, 7.56], [12.941, 1.419, 11.37], [10.677, 14.082, 2.904], [1.198, 9.56, 2.929], [1.889, 0.273, 13.07], [9.493, 11.937, 9.263], [12.558, 5.192, 11.261], [13.645, 9.555, 1.555], [10.905, 5.411, 0.207], [1.389, 3.609, 11.762], [8.472, 11.955, 0.731], [0.297, 9.25, 13.874], [12.898, 12.921, 14.227], [2.075, 0.595, 9.437], [13.581, 1.809, 1.255], [9.191, 9.048, 6.835], [5.801, 4.275, 2.48], [2.378, 11.408, 7.546], [11.755, 8.489, 10.295], [6.924, 11.461, 5.26], [11.472, 2.613, 8.596], [11.542, 4.043, 3.13], [8.72, 9.704, 11.946], [7.885, 8.775, 2.403], [9.488, 5.757, 10.571]]}}, "structure_relaxed_by_dft": {"cubic_cell_side_angstrom": 14.433, "positions_angstrom": {"Ga": [[3.629, 10.465, 12.361], [5.732, 0.152, 10.73], [5.701, 12.944, 3.855], [6.496, 12.186, 13.595]], "Ge": [[0.294, 14.33, 0.412], [5.298, 0.82, 0.848], [1.699, 11.242, 9.662], [8.197, 6.163, 12.715], [6.557, 10.041, 3.999], [11.708, 0.257, 0.986], [10.644, 3.175, 6.635], [1.851, 2.866, 9.485], [5.576, 2.53, 8.203], [10.724, 10.708, 7.571], [11.102, 0.198, 8.626], [2.62, 0.606, 3.359], [8.788, 14.008, 1.439], [7.275, 5.174, 9.953], [0.423, 14.402, 11.128], [7.827, 3.859, 5.55]], "Se": [[1.598, 13.266, 2.129], [13.615, 6.849, 4.818], [4.05, 14.234, 5.019], [5.558, 3.478, 6.002], [6.744, 6.652, 8.156], [4.786, 7.693, 8.94], [9.362, 5.184, 6.829], [0.625, 3.771, 7.623], [14.148, 12.199, 10.575], [8.614, 8.245, 13.757], [7.301, 13.089, 11.516], [12.556, 3.378, 5.228], [5.547, 6.06, 0.989], [6.008, 5.685, 11.91], [11.316, 12.223, 5.842], [0.388, 5.655, 11.42], [12.719, 9.712, 8.499], [2.865, 8.254, 11.586], [3.531, 2.142, 1.753], [6.901, 0.523, 2.691], [10.198, 9.748, 3.426], [3.623, 8.695, 5.657], [5.759, 7.984, 4.931], [7.89, 5.186, 3.615], [7.585, 2.886, 9.389], [9.011, 1.788, 5.605], [12.194, 4.036, 13.328], [5.295, 0.208, 8.361], [3.626, 7.263, 1.642], [0.341, 10.163, 6.296], [9.784, 1.078, 14.287], [0.518, 11.349, 4.227], [12.717, 13.545, 7.179], [2.273, 2.858, 6.208], [3.822, 11.86, 10.422], [1.457, 5.881, 4.385], [1.835, 6.133, 0.718], [4.782, 1.903, 12.008], [8.933, 13.867, 8.041], [12.493, 6.33, 2.943], [11.145, 9.961, 11.902], [1.196, 4.628, 2.54], [11.312, 14.026, 10.937], [1.22, 8.891, 10.073], [10.641, 8.207, 5.144], [6.424, 2.133, 13.658], [3.946, 3.978, 9.176], [4.845, 11.023, 2.726], [5.627, 9.931, 13.428], [1.635, 11.257, 13.62], [4.538, 13.221, 0.091], [0.89, 1.692, 4.604], [8.772, 4.737, 0.106], [3.252, 7.065, 7.28], [12.885, 1.259, 11.466], [10.625, 13.9, 2.945], [1.277, 9.629, 2.833], [1.81, 0.237, 13.042], [9.45, 11.887, 9.241], [12.53, 5.128, 11.273], [13.877, 9.302, 1.389], [10.974, 5.553, 0.205], [1.274, 3.509, 11.73], [8.348, 11.877, 0.694], [0.625, 9.174, 13.77], [12.897, 12.919, 14.332], [1.876, 0.514, 9.318], [13.532, 1.761, 1.31], [9.254, 8.996, 6.873], [5.938, 4.343, 2.518], [2.067, 11.447, 7.311], [11.76, 8.446, 10.229], [7.353, 11.883, 5.244], [11.495, 2.548, 8.735], [11.58, 4.006, 3.245], [8.797, 9.736, 11.971], [8.183, 8.868, 2.664], [9.435, 5.76, 10.746]]}}, "run_times": ["melt and quench on a learned NEP in LAMMPS, and an anneal on PET-MAD-S 1.6, 6 runs (97 to 102 atoms): 894 to 987 s each on 4 vCPUs (AMD EPYC).", "r²SCAN+rVV10 relaxation in VASP, 6 runs (97 to 102 atoms): 363 to 1,279 s each on 16 vCPUs (AMD EPYC, Intel Xeon).", "r²SCAN response to a field in VASP, 2 runs (97 to 102 atoms): 3,907 to 4,319 s each on 16 vCPUs (AMD EPYC).", "r²SCAN+rVV10 force constants in VASP, 2 runs (97 to 102 atoms): 488 to 1,680 s each on 16 vCPUs (AMD EPYC).", "r²SCAN+rVV10 elastic constants in VASP, 6 runs (97 to 102 atoms): 1,107 to 1,842 s each on 16 vCPUs (AMD EPYC).", "HSE06 levels in VASP, 4 runs (97 to 102 atoms): 284 to 1,040 s each on 16 vCPUs (AMD EPYC).", "r²SCAN optical spectrum in VASP, 4 runs (97 to 102 atoms): 727 to 1,242 s each on 16 vCPUs (AMD EPYC).", "r²SCAN response to a field in VASP, with no result, 2 runs: 124 to 136 s each on 16 vCPUs (AMD EPYC)."]}